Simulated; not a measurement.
{"material": "ZnO/Mg₀.₃₁₂₅Cd₀.₀₆₂₅Zn₀.₆₂₅O on ZnO(0001)", "family": "junctions of wurtzite nitrides and oxides", "design": {"substrate": "ZnO", "face": "0001", "first": "ZnO", "second": "Mg0.3125Cd0.0625Zn0.625O"}, "junction": "ZnO/Mg₀.₃₁₂₅Cd₀.₀₆₂₅Zn₀.₆₂₅O on ZnO(0001)", "substrate": "ZnO", "face": "0001", "method": "VASP. Each layer is strained to the substrate's lattice and relaxed in r²SCAN+rVV10. Its band edges are HSE06's, plus the shift that spin–orbit coupling gives the valence edge in r²SCAN. A superlattice of the two, relaxed in r²SCAN, lines them up. An alloy's conduction edge is the centre of its lowest unfolded valley.", "check_against_measurements": {"summary": "Against ten measured wurtzite junctions, all with GaN or ZnO as one side, changes in the barrier for holes were worse than predicting none. That comes from ScAlN on GaN, which missed a second-hand value (Jin et al., 2020, as quoted by Lonergan et al., 2026) by 0.79 eV. Our DFT code gives the same barrier within 0.01, and the cause is unchecked. Scandium was left out of these rules after that was seen. The other nine missed by 0.07 on average, where their measured barriers average only 0.11 and none is over 0.25, so they miss the bar too. Of four barriers for electrons, two came out at about half the measured value, and one at over twice it. Larger barriers are unchecked, and the gaps weren't scored.", "properties": {"barrier for electrons": {"bar": "missed, with only four measured junctions against the six needed, which were 0.18 eV off on barriers that average 0.33", "least_change_taken_as_resolved": "0.35 eV"}, "barrier for holes": {"bar": "missed, with an error in a change of 0.25 eV, or 0.09 without one junction with scandium, where predicting no change has 0.17 and the bar is half of that", "least_change_taken_as_resolved": "0.35 eV"}}, "failed": {"barrier for holes, counting one junction with scandium, which was then left out of the family": "an error in a change of 0.25 eV, against a bar of 0.09 and 0.17 for predicting no change"}}, "limits": "The atoms are at rest and the interfaces abrupt. Each layer is taken as coherent and uniform, whether or not it could be grown so. This method's gaps are mostly too small, by up to about 0.3 eV in cubic III–V compounds, 0.5 in cubic II–VI ones and 0.9 in ZnO, so it can close a narrow gap that is really open. On this polar face the layers' polarisation gives them fields. The barriers are the steps at the interfaces, without those. An alloy's small cell can split its top valence bands without any strain, which lifts its valence edge. The small cell also mixes the valleys, so the conduction edge can lie 0.3 eV above the cell's lowest level, and is then uncertain by about 0.1. The line-up is the mean over two cuts of the alloy's cell, of which the first is shown.", "definition": "A barrier is the step in energy that a carrier meets in passing from the first layer into the second, as the mean of the superlattice's two interfaces. For electrons it is the second layer's conduction edge less the first's, and for holes the first layer's valence edge less the second's.", "barriers_eV": {"HSE06": {"electrons": 0.28, "holes": 0.128}, "HSE06 with spin–orbit coupling": {"electrons": 0.28, "holes": 0.138}}, "alignment_as_calculated": "of type I, with both carriers in the first layer, though its smaller barrier is near enough to zero for the method's error to change the type", "fields_along_0001_in_the_superlattices_layers_MV_per_cm": [0.7, 0.1], "first_layer": {"material": "ZnO", "cell": "four atoms", "unstrained_a_by_Vegards_law_A": 3.228, "mean_strain_in_plane_percent": 0.0, "strain_along_growth_axis_percent": -0.02, "mean_tensile_stress_in_plane_GPa": -0.1, "mean_bond_lengths_A": {"Zn–O": 1.97}, "band_gap_eV": {"HSE06": 2.491, "HSE06 with spin–orbit coupling": 2.472}, "HSE06_valleys_above_conduction_edge_eV": {"Γ": [-0.0], "U": [4.82, 4.82, 4.82], "M": [5.35, 5.35, 5.35], "K": [6.86]}, "r2SCAN_splitting_of_top_two_valence_bands_eV": 0.036, "structure_before_relaxing": {"cell_A": [[3.228, 0.0, 0.0], [-1.614, 2.796, 0.0], [0.0, 0.0, 5.214]], "symbols": ["Zn", "O", "Zn", "O"], "positions_A": [[0.0, 1.864, 1.304], [0.0, 1.864, 3.259], [1.614, 0.932, 3.91], [1.614, 0.932, 0.652]]}, "structure_after_relaxing": {"cell_A": [[3.228, 0.0, 0.0], [-1.614, 2.796, 0.0], [0.0, 0.0, 5.213]], "symbols": ["Zn", "O", "Zn", "O"], "positions_A": [[0.0, 1.864, 1.293], [-0.0, 1.864, 3.268], [1.614, 0.932, 3.899], [1.614, 0.932, 0.662]]}}, "second_layer": {"material": "Mg0.3125Cd0.0625Zn0.625O", "cell": "one special quasirandom structure of 32 atoms", "unstrained_a_by_Vegards_law_A": 3.253, "mean_strain_in_plane_percent": -0.77, "strain_along_growth_axis_percent": 0.35, "mean_tensile_stress_in_plane_GPa": -2.2, "mean_bond_lengths_A": {"Cd–O": 2.152, "Mg–O": 1.961, "Zn–O": 1.969}, "band_gap_eV": {"HSE06": 2.899, "HSE06 with spin–orbit coupling": 2.89}, "HSE06_valleys_above_conduction_edge_eV": {"Γ": [0.0], "U": [4.48, 4.48, 4.47], "M": [5.06, 5.08, 5.06], "K": [5.98]}, "r2SCAN_splitting_of_top_two_valence_bands_by_strain_and_the_cells_low_symmetry_eV": 0.033, "structure_before_relaxing": {"cell_A": [[6.456, 0.0, 0.0], [-3.228, 5.591, 0.0], [0.0, 0.0, 10.545]], "symbols": ["Mg", "O", "Zn", "O", "Mg", "O", "Zn", "O", "Zn", "O", "Zn", "O", "Mg", "O", "Zn", "O", "Zn", "O", "Cd", "O", "Zn", "O", "Mg", "O", "Zn", "O", "Zn", "O", "Mg", "O", "Zn", "O"], "positions_A": [[0.0, 1.864, 1.318], [0.0, 1.864, 3.295], [1.614, 0.932, 3.954], [1.614, 0.932, 0.659], [0.0, 1.864, 6.59], [0.0, 1.864, 8.568], [1.614, 0.932, 9.227], [1.614, 0.932, 5.931], [-1.614, 4.659, 1.318], [-1.614, 4.659, 3.295], [0.0, 3.727, 3.954], [0.0, 3.727, 0.659], [-1.614, 4.659, 6.59], [-1.614, 4.659, 8.568], [0.0, 3.727, 9.227], [0.0, 3.727, 5.931], [3.228, 1.864, 1.318], [3.228, 1.864, 3.295], [4.842, 0.932, 3.954], [4.842, 0.932, 0.659], [3.228, 1.864, 6.59], [3.228, 1.864, 8.568], [4.842, 0.932, 9.227], [4.842, 0.932, 5.931], [1.614, 4.659, 1.318], [1.614, 4.659, 3.295], [3.228, 3.727, 3.954], [3.228, 3.727, 0.659], [1.614, 4.659, 6.59], [1.614, 4.659, 8.568], [3.228, 3.727, 9.227], [3.228, 3.727, 5.931]]}, "structure_after_relaxing": {"cell_A": [[6.456, 0.0, 0.0], [-3.228, 5.591, 0.0], [0.0, 0.0, 10.533]], "symbols": ["Mg", "O", "Zn", "O", "Mg", "O", "Zn", "O", "Zn", "O", "Zn", "O", "Mg", "O", "Zn", "O", "Zn", "O", "Cd", "O", "Zn", "O", "Mg", "O", "Zn", "O", "Zn", "O", "Mg", "O", "Zn", "O"], "positions_A": [[0.012, 1.869, 1.264], [0.098, 1.921, 3.209], [1.607, 0.946, 3.954], [1.606, 0.915, 0.643], [0.03, 1.89, 6.632], [0.003, 1.869, 8.593], [1.613, 0.913, 9.209], [1.601, 0.937, 5.938], [-1.599, 4.666, 1.336], [-1.609, 4.66, 3.329], [0.009, 3.713, 3.962], [-0.014, 3.727, 0.651], [-1.609, 4.656, 6.533], [-1.613, 4.658, 8.504], [-0.011, 3.74, 9.222], [0.009, 3.723, 5.945], [3.224, 1.858, 1.24], [3.113, 1.923, 3.201], [4.828, 0.933, 4.016], [4.857, 0.938, 0.636], [3.198, 1.883, 6.615], [3.222, 1.868, 8.594], [4.84, 0.929, 9.192], [4.857, 0.925, 6.187], [1.612, 4.656, 1.251], [1.609, 4.534, 3.212], [3.221, 3.718, 3.936], [3.254, 3.741, 0.645], [1.61, 4.621, 6.625], [1.613, 4.654, 8.583], [3.239, 3.739, 9.21], [3.219, 3.735, 5.926]]}}, "superlattice_before_relaxing": {"cell_A": [[6.456, 0.0, 0.0], [-3.228, 5.591, 0.0], [0.0, 0.0, 31.438]], "symbols": ["Zn", "O", "Zn", "O", "Zn", "O", "Zn", "O", "Zn", "O", "Zn", "O", "Zn", "O", "Zn", "O", "Zn", "O", "Zn", "O", "Zn", "O", "Zn", "O", "Zn", "O", "Zn", "O", "Zn", "O", "Zn", "O", "Zn", "O", "Zn", "O", "Zn", "O", "Zn", "O", "Zn", "O", "Zn", "O", "Zn", "O", "Zn", "O", "Mg", "O", "Zn", "O", "Mg", "O", "Zn", "O", "Zn", "O", "Zn", "O", "Mg", "O", "Zn", "O", "Zn", "O", "Cd", "O", "Zn", "O", "Mg", "O", "Zn", "O", "Zn", "O", "Mg", "O", "Zn", "O", "Mg", "O", "Zn", "O", "Zn", "O", "Zn", "O", "Zn", "O", "Cd", "O", "Zn", "O", "Zn", "O"], "positions_A": [[0.0, 1.864, 1.293], [-0.0, 1.864, 3.268], [1.614, 0.932, 3.899], [1.614, 0.932, 0.662], [0.0, 1.864, 6.506], [-0.0, 1.864, 8.481], [1.614, 0.932, 9.112], [1.614, 0.932, 5.875], [0.0, 1.864, 11.719], [-0.0, 1.864, 13.694], [1.614, 0.932, 14.325], [1.614, 0.932, 11.088], [-1.614, 4.659, 1.293], [-1.614, 4.659, 3.268], [-0.0, 3.727, 3.899], [0.0, 3.727, 0.662], [-1.614, 4.659, 6.506], [-1.614, 4.659, 8.481], [-0.0, 3.727, 9.112], [0.0, 3.727, 5.875], [-1.614, 4.659, 11.719], [-1.614, 4.659, 13.694], [-0.0, 3.727, 14.325], [0.0, 3.727, 11.088], [3.228, 1.864, 1.293], [3.228, 1.864, 3.268], [4.842, 0.932, 3.899], [4.842, 0.932, 0.662], [3.228, 1.864, 6.506], [3.228, 1.864, 8.481], [4.842, 0.932, 9.112], [4.842, 0.932, 5.875], [3.228, 1.864, 11.719], [3.228, 1.864, 13.694], [4.842, 0.932, 14.325], [4.842, 0.932, 11.088], [1.614, 4.659, 1.293], [1.614, 4.659, 3.268], [3.228, 3.727, 3.899], [3.228, 3.727, 0.662], [1.614, 4.659, 6.506], [1.614, 4.659, 8.481], [3.228, 3.727, 9.112], [3.228, 3.727, 5.875], [1.614, 4.659, 11.719], [1.614, 4.659, 13.694], [3.228, 3.727, 14.325], [3.228, 3.727, 11.088], [0.012, 1.869, 16.903], [0.098, 1.921, 18.848], [1.607, 0.946, 19.593], [1.606, 0.915, 16.282], [0.03, 1.89, 22.271], [0.003, 1.869, 24.232], [1.613, 0.913, 24.848], [1.601, 0.937, 21.577], [-1.599, 4.666, 16.975], [-1.609, 4.66, 18.968], [0.009, 3.713, 19.6], [-0.014, 3.727, 16.29], [-1.609, 4.656, 22.172], [-1.613, 4.658, 24.143], [-0.011, 3.74, 24.861], [0.009, 3.723, 21.584], [3.224, 1.858, 16.879], [3.113, 1.923, 18.84], [4.828, 0.933, 19.655], [4.857, 0.938, 16.275], [3.198, 1.883, 22.254], [3.222, 1.868, 24.233], [4.84, 0.929, 24.831], [4.857, 0.925, 21.826], [1.612, 4.656, 16.89], [1.609, 4.534, 18.851], [3.221, 3.718, 19.575], [3.254, 3.741, 16.284], [1.61, 4.621, 22.264], [1.613, 4.654, 24.222], [3.239, 3.739, 24.849], [3.219, 3.735, 21.565], [0.012, 1.869, 27.436], [0.098, 1.921, 29.381], [1.607, 0.946, 30.126], [1.606, 0.915, 26.815], [-1.599, 4.666, 27.507], [-1.609, 4.66, 29.501], [0.009, 3.713, 30.133], [-0.014, 3.727, 26.823], [3.224, 1.858, 27.412], [3.113, 1.923, 29.373], [4.828, 0.933, 30.188], [4.857, 0.938, 26.808], [1.612, 4.656, 27.423], [1.609, 4.534, 29.384], [3.221, 3.718, 30.108], [3.254, 3.741, 26.817]]}, "superlattice_after_relaxing": {"cell_A": [[6.456, 0.0, 0.0], [-3.228, 5.591, 0.0], [0.0, 0.0, 31.438]], "symbols": ["Zn", "O", "Zn", "O", "Zn", "O", "Zn", "O", "Zn", "O", "Zn", "O", "Zn", "O", "Zn", "O", "Zn", "O", "Zn", "O", "Zn", "O", "Zn", "O", "Zn", "O", "Zn", "O", "Zn", "O", "Zn", "O", "Zn", "O", "Zn", "O", "Zn", "O", "Zn", "O", "Zn", "O", "Zn", "O", "Zn", "O", "Zn", "O", "Mg", "O", "Zn", "O", "Mg", "O", "Zn", "O", "Zn", "O", "Zn", "O", "Mg", "O", "Zn", "O", "Zn", "O", "Cd", "O", "Zn", "O", "Mg", "O", "Zn", "O", "Zn", "O", "Mg", "O", "Zn", "O", "Mg", "O", "Zn", "O", "Zn", "O", "Zn", "O", "Zn", "O", "Cd", "O", "Zn", "O", "Zn", "O"], "positions_A": [[0.036, 1.884, 1.342], [0.02, 1.878, 3.309], [1.619, 0.922, 3.93], [1.616, 0.938, 0.632], [0.002, 1.872, 6.514], [0.001, 1.871, 8.487], [1.616, 0.946, 9.126], [1.62, 0.935, 5.898], [-0.003, 1.869, 11.733], [-0.008, 1.863, 13.708], [1.614, 0.921, 14.315], [1.612, 0.943, 11.096], [-1.612, 4.66, 1.269], [-1.61, 4.664, 3.25], [-0.008, 3.741, 3.93], [0.007, 3.725, 0.632], [-1.608, 4.669, 6.543], [-1.611, 4.668, 8.51], [0.007, 3.732, 9.125], [-0.0, 3.741, 5.898], [-1.615, 4.665, 11.708], [-1.619, 4.66, 13.673], [-0.013, 3.739, 14.316], [0.003, 3.73, 11.096], [3.197, 1.885, 1.34], [3.217, 1.878, 3.307], [4.847, 0.938, 3.894], [4.845, 0.933, 0.891], [3.237, 1.872, 6.515], [3.232, 1.871, 8.488], [4.845, 0.94, 9.124], [4.847, 0.942, 5.872], [3.229, 1.869, 11.726], [3.226, 1.864, 13.698], [4.831, 0.93, 14.347], [4.842, 0.939, 11.094], [1.617, 4.622, 1.34], [1.618, 4.647, 3.307], [3.245, 3.74, 3.931], [3.227, 3.726, 0.629], [1.619, 4.674, 6.515], [1.616, 4.669, 8.488], [3.226, 3.733, 9.124], [3.239, 3.74, 5.899], [1.613, 4.668, 11.725], [1.61, 4.664, 13.697], [3.231, 3.734, 14.316], [3.224, 3.731, 11.093], [0.008, 1.869, 16.9], [0.092, 1.917, 18.839], [1.596, 0.937, 19.584], [1.593, 0.918, 16.283], [0.033, 1.876, 22.259], [0.0, 1.856, 24.214], [1.614, 0.906, 24.827], [1.601, 0.923, 21.569], [-1.609, 4.662, 16.957], [-1.617, 4.654, 18.954], [-0.003, 3.706, 19.591], [-0.022, 3.718, 16.283], [-1.603, 4.645, 22.16], [-1.611, 4.65, 24.125], [-0.008, 3.73, 24.834], [0.011, 3.709, 21.577], [3.201, 1.863, 16.891], [3.101, 1.922, 18.848], [4.822, 0.931, 19.646], [4.844, 0.934, 16.326], [3.2, 1.872, 22.243], [3.225, 1.858, 24.218], [4.839, 0.918, 24.808], [4.862, 0.912, 21.816], [1.598, 4.639, 16.897], [1.602, 4.528, 18.857], [3.216, 3.718, 19.577], [3.239, 3.737, 16.284], [1.613, 4.61, 22.246], [1.614, 4.648, 24.199], [3.24, 3.732, 24.826], [3.225, 3.728, 21.564], [0.018, 1.867, 27.403], [0.101, 1.919, 29.344], [1.606, 0.939, 30.084], [1.609, 0.915, 26.794], [-1.598, 4.662, 27.473], [-1.609, 4.658, 29.461], [0.007, 3.713, 30.084], [-0.01, 3.722, 26.797], [3.23, 1.855, 27.396], [3.119, 1.922, 29.358], [4.84, 0.93, 30.162], [4.863, 0.937, 26.783], [1.615, 4.655, 27.398], [1.614, 4.533, 29.359], [3.228, 3.724, 30.079], [3.253, 3.735, 26.793]]}, "run_times": ["r²SCAN+rVV10 relaxation of a strained layer in VASP, 2 runs (4 to 32 atoms): 170 to 2,417 s each on 16 vCPUs (AMD EPYC, Intel Xeon).", "r²SCAN and HSE06 levels of a strained layer in VASP, 2 runs (4 to 32 atoms): 267 to 3,968 s each on 16 vCPUs (AMD EPYC, Intel Xeon).", "r²SCAN levels of a strained layer, without and with spin–orbit coupling, in VASP, 2 runs (4 to 32 atoms): 101 to 1,134 s each on 16 vCPUs (AMD EPYC, Intel Xeon).", "r²SCAN relaxation of the superlattice in VASP, 2 runs (96 atoms): 1,962 to 3,169 s each on 60 vCPUs (AMD EPYC)."]}